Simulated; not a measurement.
{"formula": "Tl3MnIn3Cl8", "space_group": "R-3m", "property": "refractive index and optical absorption", "method": {"name": "r²SCAN+U+rVV10 by independent particles, moved to HSE06's gap, without excitons, local fields, phonons or spin–orbit coupling", "program": "dft", "known_error": "We have no test on magnets, and in our tests on 54 other crystals with direct gaps over 1.2 eV, it missed the refractive index measured below the gap by 3% on average."}, "notes": ["In a magnet one shift for all transitions is crude, and those within an ion's own shell, which colour many such crystals, are missing.", "Spin–orbit coupling, which is left out, narrows the band gap by an estimated 0.11 eV, and may move the onsets by as much.", "The onsets share the error of HSE06's gap. In our tests on 44 magnetic insulators of 3d metals, HSE06 missed the measured gap, mostly an edge of absorption, by 0.7 eV on average, and was usually too wide.", "The remaining notes are on the crystal's structure and ground state.", "In our tests on five chlorides and bromides, the gap in r²SCAN with a U was up to 1.5 eV too narrow.", "With spin–orbit coupling a gap in r²SCAN+U+rVV10 is usually too narrow, so it needn't be nearer the real one than the gap without.", "r²SCAN+U+rVV10 can choose the wrong magnetic order, or give one to a crystal that really has none."], "caution": "The crystal's structure or ground state is in some doubt; see the notes after the results.", "structure": {"cell": {"a": 8.847, "c": 21.699}, "sites": [["Tl", "9d", 0.5, 0, 0.5], ["Mn", "3a", 0, 0, 0], ["In", "9e", 0.5, 0, 0], ["Cl", "6c", 0, 0, 0.251], ["Cl", "18h", 0.1376, 0.8624, 0.0681]], "relaxed_in": "r²SCAN+U+rVV10 (U = 1.7 eV on Mn)", "starting_structure": "a calculated one from the Alexandria database"}, "values": {"refractive_index_at_long_wavelengths": 2.05, "electronic_permittivity": 4.19, "refractive_index_at_589_nm": 2.17, "birefringence_at_long_wavelengths": 0.001, "birefringence_at_589_nm": 0.001, "abbe_number": null, "onset_of_direct_absorption_at_1_per_μm_eV": 2.74, "onset_above_band_gap_eV": 0.17, "onset_of_direct_absorption_at_10_per_μm_eV": 3.41, "direct_absorption_at_589_nm_per_μm": 0, "efficiency_of_an_ideal_solar_cell_0.5_μm_thick_by_direct_absorption_percent": 8.1}, "ground_state": {"method": "r²SCAN+U+rVV10", "program": "dft", "energy_above_hull_meV_per_atom": 88, "magnetic_order": "ferromagnetic", "kind_of_order_is_decided_in_this_method": false}, "notes_on_the_results": {"notes": ["Every transition is moved up by 0.48 eV, which makes the least direct gap 2.57 eV, as in HSE06. That is also its band gap.", "The transition across r²SCAN+U+rVV10's least direct gap, at Γ, is allowed: its Kane energy 2|p|²/m is 1.55 eV, as a mean over polarisations (2.3 across c and 0.00 along c). That is summed over the 2 transitions within about 0.03 eV of the lowest.", "The polarisations' onsets lie close together: their spread, from where one reaches 1 per μm to where all do, is 0.04 eV.", "Up to 10 eV, the mean ε₂, smoothed by 0.1 eV, has a peak of 7.2 at 6.0 eV.", "The mean index rises by 0.1259 from 656 to 486 nm, for an Abbe number of 9.3, which doesn't count, since the crystal absorbs at or near those wavelengths.", "Sunlight (AM1.5G) offers 5.4 mA/cm² above the band gap of 2.57 eV, of which a film 500 nm thick on a mirror, with no reflection at its front, absorbs 3.9. With only the radiative loss of a perfect absorber with that gap, a film's efficiency would be 8.1%.", "The remaining notes are on the crystal's structure and ground state.", "The magnetic order is undecided, since the lowest states are too close to rank with confidence. The spins lie 8.8 Å or more apart and hardly couple, so they would be paramagnetic at all but the lowest temperatures.", "The gap depends on the order: in r²SCAN+U+rVV10 and on the same k-points, another state, with opposed spins and no net moment, has a gap that is 0.06 eV wider."]}, "run_times": {"this_property": ["HSE06 single point, 2 runs (15 atoms, 16 k-points, spin-polarised): 33 to 38 s each on 16 vCPUs (Intel Xeon).", "PBEsol+U single point (15 atoms, 9 k-points, spin-polarised): 8 s on 4 vCPUs (Intel Xeon).", "r²SCAN+U+rVV10 single point with independent-particle optics (15 atoms, 108 k-points, 167 bands, k·p interpolation between the k-points, spin-polarised): 71 s on 16 vCPUs (Intel Xeon).", "r²SCAN+U+rVV10 single point with independent-particle optics (15 atoms, 108 k-points, 1 k-point for the optics, 35 empty bands, spin-polarised): 52 s on 16 vCPUs (Intel Xeon).", "Together these used 52 vCPU-minutes."]}}